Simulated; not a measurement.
{"formula": "CdSe2O5", "space_group": "C2/c", "property": "Seebeck coefficient against doping and temperature", "of": {"carriers": "electrons"}, "method": {"name": "Boltzmann equation at a constant relaxation time, on r²SCAN's bands with spin–orbit coupling", "program": "The DFT code and BoltzTraP2 26.3.1", "known_error": "In our only tests with gaps over 1 eV in r²SCAN, on three oxides and TiCoSb, whose gaps reach 2.2 eV, it fell short of all 14 measured coefficients, typically by a third."}, "notes": ["BoltzTraP2 interpolated the bands from 268 k-points that symmetry leaves distinct, and misses further points near the edges by about 1 meV.", "Each mass is that of one parabolic band with as many electrons and the same conductivity or Seebeck coefficient.", "The values without an axis are for grains of all orientations side by side. In so low a symmetry the axes are the conductivity's principal ones, which are found anew at each doping and temperature.", "While one sign of carrier conducts, the coefficient depends on how the relaxation time changes with energy, and not on its length. The second set of values has scattering in proportion to the density of states, which in doped crystals missed measurements by more, nearly always falling short, and sometimes had the wrong sign.", "The highest power factor is sought among the dopings of 10¹⁷ to 10²¹ per cm³ that give the coefficient the carriers' own sign, and leave the Fermi level within 0.5 eV of the gap.", "Doping only moves the Fermi level in the static crystal's bands, which is crude at 10²¹ per cm³. Phonon drag and polarons are left out, and whether the crystal can be so doped or so heated isn't calculated.", "The remaining notes are on the crystal's structure and ground state.", "The gap in r²SCAN is typically 20 to 30% too narrow, by our tests."], "structure": {"cell": {"a": 8.116, "b": 11.36, "c": 6.063, "beta": 119.63}, "sites": [["Cd", "4e", 0, 0.0869, 0.25], ["Se", "8f", 0.1449, 0.3576, 0.1197], ["O", "4e", 0, 0.4149, 0.25], ["O", "8f", 0.1596, 0.0657, 0.6826], ["O", "8f", 0.2002, 0.2212, 0.2302]], "relaxed_in": "r²SCAN", "starting_structure": "a measured one from the Crystallography Open Database"}, "values": {"net_doping_per_cm3": [1e+18, 1e+19, 1e+20, 1e+21], "seebeck_coefficient_microvolt_per_K": {"300 K": [-565, -368, -180, -57], "600 K": [-660, -462, -268, -103], "900 K": [-713, -515, -319, -135]}, "seebeck_coefficient_with_scattering_by_density_of_states_microvolt_per_K": {"300 K": [-512, -316, -131, 7], "600 K": [-595, -397, -202, -31], "900 K": [-649, -451, -254, -71]}, "seebeck_coefficient_by_axis_microvolt_per_K": {"best conducting": {"300 K": [-567, -370, -182, -55], "600 K": [-657, -459, -264, -90], "900 K": [-702, -504, -307, -116]}, "second": {"300 K": [-549, -352, -161, -37], "600 K": [-639, -442, -248, -120], "900 K": [-714, -516, -322, -164]}, "third": {"300 K": [-609, -412, -222, -89], "600 K": [-717, -519, -323, -129], "900 K": [-758, -560, -361, -160]}}, "conductivity_over_relaxation_time_1e18_per_ohm_m_s": {"300 K": [0.021, 0.21, 2.0, 13], "600 K": [0.016, 0.16, 1.5, 11], "900 K": [0.012, 0.11, 1.1, 8.7]}, "conductivity_over_relaxation_time_by_axis_1e18_per_ohm_m_s": {"best conducting": {"300 K": [0.04, 0.4, 3.8, 27], "600 K": [0.03, 0.3, 2.9, 21], "900 K": [0.021, 0.21, 2.1, 15]}, "second": {"300 K": [0.019, 0.19, 1.7, 7.3], "600 K": [0.012, 0.12, 1.1, 6.9], "900 K": [0.0082, 0.082, 0.79, 6.1]}, "third": {"300 K": [0.0047, 0.048, 0.51, 6.2], "600 K": [0.0055, 0.055, 0.55, 5.4], "900 K": [0.0051, 0.051, 0.5, 4.6]}}, "fermi_level_above_the_conduction_band_bottom_eV": {"300 K": [-0.11, -0.05, 0.02, 0.16], "600 K": [-0.28, -0.16, -0.03, 0.13], "900 K": [-0.48, -0.3, -0.12, 0.09]}, "conductivity_mass_in_electron_masses": {"300 K": [1.3, 1.3, 1.4, 2.1], "600 K": [1.8, 1.8, 1.9, 2.6], "900 K": [2.4, 2.5, 2.5, 3.2]}, "seebeck_mass_in_electron_masses": {"300 K": [1.7, 1.7, 1.7, 1.9], "600 K": [1.8, 1.8, 1.8, 1.9], "900 K": [1.8, 1.8, 1.8, 1.8]}, "highest_power_factor_over_relaxation_time_1e10_W_per_m_K2_s": {"300 K": 6.6, "600 K": 14, "900 K": 17}, "doping_at_that_power_factor_per_cm3": {"300 K": 1e+20, "600 K": 4e+20, "900 K": 5e+20}, "seebeck_coefficient_at_that_power_factor_microvolt_per_K": {"300 K": -152, "600 K": -165, "900 K": -182}, "gap_of_these_bands_eV": 3.57}, "ground_state": {"method": "r²SCAN", "program": "dft", "energy_above_hull_meV_per_atom": 0, "magnetic_order": "none"}, "notes_on_the_results": {"notes": ["The bands have a gap of 3.57 eV, against a gap of 3.58 eV without spin–orbit coupling.", "Within 0.3 eV of their bottom, the conduction bands have minima at Γ (one valley)."]}, "run_times": {"this_property": ["r²SCAN+SOC single point with band energies, 3 runs (16 atoms, 45 k-points): from 18 s (bands at 28 k-points) to 82 s (bands at 227 k-points) on 16 vCPUs (AMD EPYC), summing to 2.1 min.", "BoltzTraP2, band interpolation and Boltzmann transport (16 atoms, 11 bands, 268 irreducible k-points): 5 s on 4 vCPUs (AMD EPYC).", "BoltzTraP2, band interpolation and search for valleys (16 atoms, 11 bands, 268 irreducible k-points): 2 s on 4 vCPUs (AMD EPYC).", "Together these used 35 vCPU-minutes."]}}